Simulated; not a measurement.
{"formula": "La6CoGa3", "space_group": "P2_1/c", "property": "electric field gradients and quadrupole couplings", "method": {"name": "r²SCAN", "program": "dft", "known_error": "In our tests on 74 crystals, 83 quadrupole couplings of various elements lay typically 10% from the measured ones, and within 25% four times in five, though small ones can be far off."}, "notes": ["The gradients are for atoms at rest. Vzz is the tensor's principal value of largest size. A coupling is the size of eQVzz/h, for the isotope's tabulated quadrupole moment Q (Stone, IAEA, INDC(NDS)-0833, 2021). A site's number counts its element's sites in the structure's order.", "At La1, La2, La3 and Co, a coarser mesh of k-points may change the gradient by up to a quarter, or by 0.04 × 10²¹ V/m² where it is small.", "The remaining notes are on the crystal's structure and ground state.", "r²SCAN puts the magnetic metals Cr, Fe and Co too low in energy beside many of their compounds, so one that has been made can seem unstable, most of all where that element is among its competing phases."], "caution": "Some of these results are doubtful; see the notes after them.", "structure": {"cell": {"a": 5.449, "b": 9.3, "c": 12.3, "beta": 116.31}, "sites": [["La", "4e", 0.0405, 0.176, 0.5461], ["La", "4e", 0.2353, 0.5015, 0.7295], ["La", "4e", 0.4278, 0.1593, 0.9423], ["Co", "2a", 0, 0, 0], ["Ga", "2d", 0.5, 0, 0.5], ["Ga", "4e", 0.2467, 0.6646, 0.2516]], "relaxed_in": "r²SCAN", "starting_structure": "a calculated one from the Alexandria database"}, "values": {"sites": {"La1": {"Vzz_1e21_V_per_m2": -7.88, "asymmetry": 0.44, "isotope": "139La", "quadrupole_coupling_size_MHz": 39.3, "highest_NQR_line_MHz": 8.25}, "La2": {"Vzz_1e21_V_per_m2": -1.61, "asymmetry": 0.73, "isotope": "139La", "quadrupole_coupling_size_MHz": 8.03, "highest_NQR_line_MHz": 1.62}, "La3": {"Vzz_1e21_V_per_m2": -6.6, "asymmetry": 0.51, "isotope": "139La", "quadrupole_coupling_size_MHz": 32.9, "highest_NQR_line_MHz": 6.85}, "Co": {"Vzz_1e21_V_per_m2": 10.7, "asymmetry": 0.31, "isotope": "59Co", "quadrupole_coupling_size_MHz": 109, "highest_NQR_line_MHz": 23.2}, "Ga1": {"Vzz_1e21_V_per_m2": 7.62, "asymmetry": 0.14, "Vzz_axis": "towards a neighbouring La", "isotope": "69Ga", "quadrupole_coupling_size_MHz": 31.5, "highest_NQR_line_MHz": 15.8}, "Ga2": {"Vzz_1e21_V_per_m2": -2.25, "asymmetry": 0.91, "Vzz_axis": "at 32° to its shortest bond (to La)", "isotope": "69Ga", "quadrupole_coupling_size_MHz": 9.29, "highest_NQR_line_MHz": 5.25}}}, "ground_state": {"method": "r²SCAN", "program": "dft", "energy_above_hull_meV_per_atom": 100, "magnetic_order": "none"}, "notes_on_the_results": {"notes": ["By Löwdin's projections, Ga1's p orbital along the axis of Vzz holds 0.64 electrons, and the two across it 0.81 each on average; Ga2's p orbital along the axis of Vzz holds 0.79 electrons, and the two across it 0.75 each on average. These counts move charge from anions to cations, so they compare only between sites with like neighbours, and to about 0.03 electron. In our tests an imbalance of under 0.2 electron followed the gradient poorly.", "Where the asymmetry is near 1, Vzz's sign and axis say little."]}, "run_times": {"this_property": ["r²SCAN single point with electric field gradients, 2 runs (20 atoms): 55 s (168 k-points) and 89 s (320 k-points) on 16 vCPUs (Intel Xeon).", "r²SCAN single point (20 atoms, 168 k-points): 90 s on 16 vCPUs (Intel Xeon).", "Together these used 62 vCPU-minutes."]}}